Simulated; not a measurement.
{"formula": "Sc3Co2IrSn3", "space_group": "P-62m", "property": "magnetic moments under pressure", "method": {"name": "r²SCAN, from cells of slightly less and more volume with the shape and atoms relaxed, at 0 K", "program": "dft", "known_error": "In our tests of r²SCAN on three strongly magnetic metals, the net moment's fall with pressure was within 12% of the measured one in two of them, but three times too small in YFe₂, and in 29 crystals whose d ln m/d ln V was 1 or more, another meta-GGA found no magnetic order in half, and typically differed by a factor of two in the rest."}, "notes": ["The values leave out spin–orbit coupling.", "The remaining notes are on the crystal's structure and ground state.", "r²SCAN puts the magnetic metals Cr, Fe and Co too low in energy beside many of their compounds, so one that has been made can seem unstable, most of all where that element is among its competing phases.", "r²SCAN can give a metal moments that are too large, or that the real one lacks, and can choose the wrong order."], "caution": "The crystal's structure or ground state is in some doubt; see the notes after the results.", "values": {"log_moment_slope_with_log_volume": 1.53, "hydrostatic_bulk_modulus_GPa": 106}, "structure": {"cell": {"a": 7.327, "c": 3.571}, "sites": [["Sc", "3f", 0.3896, 0, 0], ["Co", "2d", "1/3", "2/3", 0.5], ["Ir", "1a", 0, 0, 0], ["Sn", "3g", 0.7205, 0, 0.5]], "relaxed_in": "r²SCAN", "starting_structure": "a calculated one from the Open Quantum Materials Database"}, "ground_state": {"method": "r²SCAN", "program": "dft", "energy_above_hull_meV_per_atom": 72, "magnetic_order": "antiferromagnetic"}, "notes_on_the_results": {"notes": ["With 2% less and more volume (steps of 0.02 in ln V), and the shape and atoms relaxed, in the same magnetic order, the pressure changes by +2.22 and −2.02 GPa, which is a bulk modulus of 106 GPa. Each 1% of volume changes a by 0.20% and c by 0.60%.", "The integral of the spin density's size, which is 0.43 μB per atom, changes by −3.11% when squeezed and by +3.01% when stretched, so d ln m/d ln V is 1.53.", "The remaining notes are on the crystal's structure and ground state.", "In its magnetic order, a distortion strains the crystal by up to 0.9% and shifts atoms by up to 0.06 Å, which is averaged out in the structure that is given."]}, "run_times": {"this_property": ["r²SCAN relaxation in a fixed cell, 8 runs (18 atoms, 270 k-points, spin-polarised): from 78 s (3 steps) to 2.1 min (4 steps) on 16 vCPUs, summing to 13 min."]}}